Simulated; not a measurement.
{"formula": "NaClO2", "space_group": "C2/c", "property": "band gap", "method": {"name": "HSE06, without phonons or spin–orbit coupling, but for the values that name the coupling", "program": "dft", "known_error": "In our tests on crystals other than halides to which it gave 4 to 6 eV, HSE06 missed 14 measured band gaps by 0.4 eV on average, nearly always too narrow, and 28 edges of absorption by as much, either way."}, "notes": ["Coordinates of k are in the reciprocal axes of the conventional cell."], "values": {"band_gap_eV": 4.3, "gap_type": "direct", "valence_top_at": "zone-boundary point k = (0, 1, 0)", "conduction_bottom_at": "zone-boundary point k = (0, 1, 0)", "least_direct_gap_eV": 4.3, "band_gap_with_spin_orbit_eV": 4.3}, "structure": {"cell": {"a": 6.517, "b": 6.386, "c": 6.43, "beta": 118.31}, "sites": [["Na", "4e", 0, 0.1294, 0.25], ["Cl", "4e", 0, 0.649, 0.25], ["O", "8f", 0.136, 0.2069, 0.6583]], "relaxed_in": "r²SCAN", "starting_structure": "a calculated one from the Materials Project"}, "ground_state": {"method": "r²SCAN", "program": "dft", "energy_above_hull_meV_per_atom": 339, "band_gap_eV": 2.95, "magnetic_order": "none"}, "notes_on_the_results": {"notes": ["Spin–orbit coupling doesn't change the gap in r²SCAN on this structure, and so is taken not to change HSE06's."]}, "run_times": {"this_property": ["HSE06 single point with band energies (8 atoms, 72 k-points, bands at 3 k-points): 9 s on 16 vCPUs (AMD EPYC).", "r²SCAN+SOC single point with band energies (8 atoms, 72 k-points, with a search for the band edges over many further k-points): 7 s on 16 vCPUs (AMD EPYC).", "Together these used 4.3 vCPU-minutes.", "Of these, the runs added for a study of the band edges with spin–orbit coupling (methods run: r²SCAN+SOC) used 1.9 vCPU-minutes.", "A calculation may also rest on runs that weren't added for it."]}}